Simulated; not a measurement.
{"conductor": "CuAl2 (θ phase)", "boundary": "Σ5 (310)[001] symmetric tilt boundary", "disorientation_deg": 36.9, "guest": "Ta in place of Al", "series": ["The resistance that guests add to the Σ5 (310)[001] symmetric tilt boundary of CuAl2 (θ phase)", "The resistance that Ta adds to conductors' grain boundaries"], "method": "Landauer transmission at zero bias between two semi-infinite perfect crystals, from plane-wave PAW DFT in our DFT code, in r²SCAN, PBEsol and LAK (the meta-GGA of Lebeda, Aschebrock and Kümmel), all on one structure. The junction's potential comes from a slab of 162 atoms, with about 15 Å or more of each crystal, k-points that span 38 Å or more, a Gaussian smearing of 0.1 eV and no search for lower electronic states. Each crystal's potential comes from a bulk run of its own. The plane waves fade out smoothly around 450 eV in r²SCAN, 360 eV in PBEsol and 570 eV in LAK. The conductance per area, G, is averaged over the electrons' energies at 300 K, with the atoms at rest, and is summed over 1,099 inequivalent k-points in r²SCAN, which the program refined. With G₁ and G₂ the perfect crystals' ballistic conductances, the specific resistance is 1/G − (1/G₁ + 1/G₂)/2, a formula that takes the arriving electrons' directions to be randomised. 1 fΩ m² is 10⁻¹⁵ Ω m². Those sizes and methods are of the cell with 2.2 guests per nm². The clean boundary has the same cutoffs, in its own repeat.", "structure_found_by": "The clean boundary is flat, ordered and at 0 K. 829 trials on interatomic potentials, ranked by the learned potential PET-MAD, proposed its forms, at the crystal's own composition. r²SCAN relaxed the best in a periodic bicrystal, whose boundaries are about 13 Å apart, and this is the lowest that ended soundly, or the simplest that ties with it. It was then set between two perfect crystals at r²SCAN's lattice, which were held at the offset of that bicrystal's grains, and r²SCAN relaxed the 21 Å between them again, in a slab with about 7 Å or more of each. At 1.1 guests per nm², a learned potential proposed the guest's sites, r²SCAN relaxed 7 of them, and the lowest sound one was taken. Each denser cell starts from that site in a smaller repeat, with no new search, so it needn't be the lowest form at its coverage, and whether it would form wasn't calculated. Every cell was relaxed as a bicrystal with guests at one of its two boundaries, whose grains could part and slide, and then between perfect crystals as the clean one was. The guests are an ordered array, and not a random one. The dilute guest had no moment over 0.1 μB, so no cell has spin.", "tests": "On 15 ordered grain boundaries in 11 conductors, 25 Å of each crystal in the slab changed the resistance by at most 0.5%. Relaxing a region about 10 Å thicker around each of those boundaries changed its resistance by at most 2%. As a second code, SIESTA with TBtrans repeated 200 of our smaller ordered boundaries in PBEsol, on the same structures and by the same formula. Of those, 95 had a guest, and 183 were drawn at random. It gave no result on 2 more. Our DFT code's whole resistance differed from SIESTA's by a median 1.3%, and by at most 20%. In seven null tests, in which the guest was the host's own atom in a shaken supercell, the resistance came within 1.5% of the clean boundary's, and our margin for a real change is twice that. Without the refined run, what the guests add in the main method moved by a median 0.2% of the clean boundary's resistance, and by at most 3%, in 51 cells of 19 cases. A null test at copper's coherent twin was then 3.6% off, so without that run the margin is 7% at a boundary that reflects under a tenth.", "lab_check": "We found no usable measurement of what a known amount of an impurity adds to a boundary's resistance. On elemental metals' clean boundaries this method missed its lab check, as in earlier studies, since real polycrystals resisted up to several times as much.", "doubts": ["Some of these results are doubtful; see the notes after them."], "the_dilute_site": {"about": "In r²SCAN, PBEsol and RPBE, on r²SCAN's structures, scaled to each method's lattice, at a fixed length and at 0 K. A negative energy favours the boundary over the guest's lowest such site in the bulk. In 20 tests, twice the area moved such an energy by about 0.04 eV on average (3 to 6% of the mean size), and by 0.2 eV at most. The lab check above isn't of these energies.", "sort": "in place of Al", "distance_from_the_boundary's_plane_A": 0.01, "segregation_energy_eV": {"r²SCAN": -0.4, "PBEsol": -0.34, "RPBE": -0.3}}, "by_coverage": [{"guests_per_nm2": 1.1, "guests'_spacing_along_their_rows_and_between_those_A": [9.6, 9.5], "doubts": ["Some of these results are doubtful; see the notes after them."], "results": {"r²SCAN": {"specific_resistance_fOhm_m2": 0.696, "conductance_per_fOhm_m2": 0.563, "perfect_crystal's_ballistic_conductance_per_fOhm_m2": 0.926, "percent_of_channels_reflected": 39.2, "program's_estimate_of_the_k_sum's_error_in_the_conductance_percent": 0.7}, "PBEsol": {"specific_resistance_fOhm_m2": 0.669, "conductance_per_fOhm_m2": 0.5834, "perfect_crystal's_ballistic_conductance_per_fOhm_m2": 0.957, "percent_of_channels_reflected": 39.0, "program's_estimate_of_the_k_sum's_error_in_the_conductance_percent": 0.7}, "LAK": {"specific_resistance_fOhm_m2": 0.706, "conductance_per_fOhm_m2": 0.5539, "perfect_crystal's_ballistic_conductance_per_fOhm_m2": 0.91, "percent_of_channels_reflected": 39.1, "program's_estimate_of_the_k_sum's_error_in_the_conductance_percent": 0.7}}, "clean_boundary's_specific_resistance_fOhm_m2": {"r²SCAN": 0.502, "PBEsol": 0.447, "LAK": 0.524}, "added_resistance_fOhm_m2": {"r²SCAN": 0.194, "PBEsol": 0.222, "LAK": 0.182}, "added_as_percent_of_the_clean": {"r²SCAN": 39, "PBEsol": 50, "LAK": 35}, "agreement": "All 3 methods with a value have it raise the resistance, by 35% to 50%.", "in_r²SCAN": {"guest's_neighbours_within_1.25_times_its_shortest_bonds_A": {"Al": [2.73, 2.73, 2.82, 2.82, 2.92, 2.94, 3.06, 3.24, 3.24, 3.31, 3.31], "Cu": [2.92, 2.92, 2.93, 2.93]}, "widening_over_the_clean_boundary_A": -0.02, "grains'_slide_from_the_start_A": 0.0, "largest_change_in_a_distance_under_3.5_A_from_the_start_A": 0.02, "guest's_Bader_charge_e": -0.11}, "notes_on_the_results": {"doubts": ["In r²SCAN and PBEsol and LAK this cell or the clean one lacks the second, refined self-consistent run, so their difference is less sure."]}}, {"guests_per_nm2": 2.2, "guests'_spacing_along_their_rows_and_between_those_A": [4.8, 9.5], "doubts": ["Some of these results are doubtful; see the notes after them."], "results": {"r²SCAN": {"specific_resistance_fOhm_m2": 0.885, "conductance_per_fOhm_m2": 0.5084, "perfect_crystal's_ballistic_conductance_per_fOhm_m2": 0.924, "percent_of_channels_reflected": 45.0, "program's_estimate_of_the_k_sum's_error_in_the_conductance_percent": 0.7}, "PBEsol": {"specific_resistance_fOhm_m2": 0.87, "conductance_per_fOhm_m2": 0.5218, "perfect_crystal's_ballistic_conductance_per_fOhm_m2": 0.956, "percent_of_channels_reflected": 45.4, "program's_estimate_of_the_k_sum's_error_in_the_conductance_percent": 0.7}, "LAK": {"specific_resistance_fOhm_m2": 0.886, "conductance_per_fOhm_m2": 0.5032, "perfect_crystal's_ballistic_conductance_per_fOhm_m2": 0.908, "percent_of_channels_reflected": 44.6, "program's_estimate_of_the_k_sum's_error_in_the_conductance_percent": 0.8}}, "clean_boundary's_specific_resistance_fOhm_m2": {"r²SCAN": 0.502, "PBEsol": 0.447, "LAK": 0.524}, "added_resistance_fOhm_m2": {"r²SCAN": 0.383, "PBEsol": 0.423, "LAK": 0.362}, "added_as_percent_of_the_clean": {"r²SCAN": 76, "PBEsol": 95, "LAK": 69}, "agreement": "All 3 methods with a value have it raise the resistance, by 69% to 95%.", "in_r²SCAN": {"guest's_neighbours_within_1.25_times_its_shortest_bonds_A": {"Al": [2.69, 2.69, 2.8, 2.8, 3.01, 3.01, 3.02, 3.3, 3.3, 3.31, 3.31], "Cu": [2.9, 2.9, 2.9, 2.9]}, "widening_over_the_clean_boundary_A": -0.03, "grains'_slide_from_the_start_A": 0.0, "largest_change_in_a_distance_under_3.5_A_from_the_start_A": 0.17, "guest's_Bader_charge_e": -0.28}, "notes_on_the_results": {"doubts": ["In r²SCAN and PBEsol and LAK this cell or the clean one lacks the second, refined self-consistent run, so their difference is less sure."]}}], "the_boundary": {"about": "In r²SCAN, for the clean boundary in the periodic bicrystal. A bond joins unlike atoms within 3.2 Å. An atom is disturbed if its neighbours lie, as a root mean square, over a tenth of the shortest bond from their places in either grain.", "lattice_constants_A": [6.001, 6.001, 4.8], "energy_J_m2": 0.273, "excess_volume_A3_per_A2": 0.07, "repeat's_area_A2": 45.5, "the_boundary's_plane_is": "a mirror", "disturbed_atoms_per_nm2": 22.0, "net_bonds_missing_per_nm2": 0.0, "shortest_distances_A": {"bicrystal": {"Al–Al": 2.64, "Al–Cu": 2.38, "Cu–Cu": 2.35}, "bulk": {"Al–Al": 2.7, "Al–Cu": 2.56, "Cu–Cu": 2.4}}}, "structure_at_2.2_guests_per_nm2": {"guest's_place_among_the_atoms_between_counted_from_0": 30, "repeat_in_the_plane_A": [[4.7997, 0.0, 0.0], [2.3999, 9.4891, 0.0]], "lower_crystal": {"fills_the_heights_below_A": 2.874, "vectors_A": [[4.7997, 0.0, 0.0], [-2.3999, 9.4891, 0.0], [-2.3999, 3.7956, 1.8978]], "atoms_A": [["Cu", 5.997, 8.533, 3.823], ["Cu", 8.397, 8.533, 3.823], ["Al", 4.797, 5.082, 5.981], ["Al", 7.197, 10.086, 5.461], ["Al", 4.797, 8.273, 6.065], ["Al", 7.197, 6.895, 5.376]]}, "atoms_between_A": [["Al", 4.797, 3.1, 3.481], ["Al", 4.797, 6.297, 3.547], ["Cu", 5.998, 8.535, 3.818], ["Cu", 3.595, 8.535, 3.818], ["Al", 2.397, 1.283, 4.086], ["Al", 2.397, 4.476, 4.169], ["Al", 2.397, 6.894, 5.362], ["Al", 4.797, 0.598, 5.46], ["Cu", 1.199, 2.836, 5.726], ["Cu", 3.595, 2.836, 5.726], ["Al", 4.797, 5.077, 5.961], ["Al", 4.797, 8.278, 6.061], ["Al", 2.397, 1.191, 7.278], ["Al", 2.397, 4.4, 7.346], ["Cu", 3.596, 6.637, 7.594], ["Cu", 5.998, 6.637, 7.594], ["Al", 2.397, 8.886, 7.865], ["Al", 4.797, 2.557, 7.957], ["Al", 4.797, 5.003, 9.135], ["Al", 4.797, 8.197, 9.226], ["Cu", 3.597, 0.938, 9.536], ["Cu", 1.196, 0.937, 9.536], ["Al", 2.397, 3.185, 9.767], ["Al", 2.397, 6.386, 9.804], ["Al", 2.397, 8.759, 11.065], ["Al", 4.796, 2.589, 11.098], ["Cu", 3.567, 4.777, 11.34], ["Cu", 1.227, 4.777, 11.34], ["Al", 4.796, 6.969, 11.647], ["Al", 2.396, 0.676, 11.8], ["Ta", 2.396, 3.023, 13.328], ["Al", 2.397, 6.042, 13.329], ["Al", 4.797, 4.237, 13.329], ["Al", 4.796, 1.205, 13.329], ["Cu", 6.009, 8.406, 13.329], ["Cu", 3.584, 8.407, 13.329], ["Al", 2.396, 0.676, 14.858], ["Al", 4.796, 6.968, 15.011], ["Cu", 1.227, 4.777, 15.317], ["Cu", 3.567, 4.777, 15.318], ["Al", 4.797, 2.589, 15.56], ["Al", 2.397, 8.759, 15.593], ["Al", 2.397, 6.386, 16.854], ["Al", 2.397, 3.185, 16.891], ["Cu", 3.598, 0.938, 17.122], ["Cu", 1.196, 0.937, 17.122], ["Al", 4.797, 8.196, 17.432], ["Al", 4.797, 5.003, 17.523], ["Al", 4.797, 2.557, 18.701], ["Al", 2.397, 8.886, 18.793], ["Cu", 5.998, 6.637, 19.063], ["Cu", 3.596, 6.637, 19.063], ["Al", 2.397, 4.4, 19.313], ["Al", 2.397, 1.191, 19.38], ["Al", 4.797, 8.278, 20.597], ["Al", 4.797, 5.077, 20.697], ["Cu", 3.595, 2.836, 20.932], ["Cu", 1.199, 2.836, 20.932], ["Al", 4.797, 0.598, 21.198], ["Al", 2.397, 6.894, 21.296], ["Al", 2.397, 4.476, 22.49], ["Al", 2.397, 1.283, 22.572], ["Cu", 3.596, 8.535, 22.84], ["Cu", 5.998, 8.535, 22.84], ["Al", 4.797, 6.297, 23.111], ["Al", 4.797, 3.1, 23.177]], "upper_crystal": {"fills_the_heights_above_A": 23.784, "vectors_A": [[-4.7997, 0.0, 0.0], [2.3999, -9.4891, 0.0], [2.3999, -3.7956, 1.8978]], "atoms_A": [["Cu", 1.197, 0.942, 17.142], ["Cu", -1.203, 0.942, 17.142], ["Al", 2.397, 4.393, 19.3], ["Al", -0.003, -0.611, 18.78], ["Al", 2.397, 1.202, 19.384], ["Al", -0.003, 2.58, 18.695]]}}, "notes_on_the_results": {"doubts": ["Its disturbed atoms lie in separate layers, or spread over more than 9 Å, so it may include a fault beside the named boundary, and its values are those of the whole."]}, "run_times": ["r²SCAN relaxation between two leads, in our DFT code (114 atoms): 16 s on one H200.", "r²SCAN relaxation of a bicrystal and its third vector, in our DFT code, 2 runs (84 to 168 atoms): 61 to 111 s each on 32 vCPUs (AMD EPYC 9755).", "r²SCAN relaxation of a bicrystal and its third vector, in our DFT code, 2 runs (84 to 168 atoms): 10 to 11 s each on one H100.", "r²SCAN relaxation between two leads, in our DFT code, 2 runs (114 to 228 atoms): 128 to 235 s each on 32 vCPUs (AMD EPYC 9755, Intel Xeon).", "r²SCAN transmission in our DFT code, 2 runs (162 to 324 atoms): 82 to 346 s each on one H100.", "PBEsol transmission in our DFT code (324 atoms): 258 s on one H100.", "LAK transmission in our DFT code, 2 runs (162 to 324 atoms): 117 to 484 s each on one H100.", "PBEsol transmission in our DFT code, 2 runs (162 atoms): 914 to 3,656 s each on 32 vCPUs (AMD EPYC 9755, Intel Xeon).", "r²SCAN transmission in our DFT code (162 atoms): 2,418 s on 32 vCPUs (Intel Xeon).", "LAK transmission in our DFT code (162 atoms): 2,286 s on 32 vCPUs (AMD EPYC)."]}